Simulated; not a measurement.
{"formula": "Y2Be2SiO7", "space_group": "P-42_1m", "property": "lattice thermal conductivity", "of": {"temperature_K": 300}, "method": {"name": "the phonons' Boltzmann equation with three-phonon, four-phonon and isotope scattering, and wave-like tunnelling between branches, on forces from r²SCAN", "program": "The DFT code, phono3py 4.13 and FourPhonon 1.3, with our own scripts for the force constants", "known_error": "In our test of r²SCAN near 300 K on 44 crystals that are bonded in three dimensions, it lay typically 13% above single crystals' measured values and 50% above polycrystals', and one in ten was off by a factor of 2."}, "notes": ["The conductivity is a mean over directions, for the perfect lattice as it is at 0 K, whether or not that survives to this temperature.", "The force constants were fitted to the forces in 58 randomly displaced supercells, with Born charges found by perturbation theory with r²SCAN.", "The strongest bonds set the cubic forces' share, which says little of a loosely held atom.", "The carriers' medians are weighted by the heat that each mode carries, and that of the free path needn't be the product of the other two. These medians follow whichever modes still carry the heat, so more scattering can raise them.", "Branches are counted from the lowest at each wavevector.", "The phonons' mesh has 225 wavevectors, and a listed mode's share of the heat is that of all its equivalent wavevectors together. The modes nearest Γ also stand for the longer waves that the mesh misses, so their shares, and those of the lowest frequencies, depend on the mesh.", "Tunnelling between branches is in the conductivity, and is left out of the shares of the heat and of the medians.", "An element's sites are numbered in the order in which the structure lists them.", "Wavevectors q are in the reciprocal axes of the conventional cell.", "The remaining notes are on the crystal's structure and ground state.", "The gap in r²SCAN is typically 20 to 30% too narrow, by our tests."], "structure": {"cell": {"a": 7.285, "c": 4.754}, "sites": [["Y", "4e", 0.1591, 0.6591, 0.4932], ["Be", "4e", 0.3631, 0.8631, 0.0407], ["Si", "2a", 0, 0, 0], ["O", "2c", 0, 0.5, 0.8186], ["O", "4e", 0.3584, 0.8584, 0.7087], ["O", "8f", 0.0814, 0.1626, 0.8007]], "relaxed_in": "r²SCAN", "starting_structure": "a measured one from the Crystallography Open Database"}, "values": {"conductivity_W_per_m_K": 7.7, "conductivity_by_axis_W_per_m_K": {"a": 7.4, "b": 7.4, "c": 8.3}, "isotopically_pure_conductivity_W_per_m_K": 7.7, "conductivity_in_100_nm_grains_W_per_m_K": 4.6, "conductivity_by_axis_within_one_100_nm_grain_W_per_m_K": {"a": 4.8, "b": 4.8, "c": 4.2}, "frequency_below_which_heat_is_carried_in_100_nm_grains_cm-1": {"50%": 94, "90%": 335}, "percent_of_heat_by_the_lowest_three_branches_in_100_nm_grains": 64, "lattice_thermal_diffusivity_mm2_per_s": 3.0, "isochoric_heat_capacity_MJ_per_m3_K": 2.56, "heat_carriers": {"median_free_path_nm": 70, "median_speed_km_per_s": 4.3, "median_lifetime_ps": 14, "percent_of_heat_capacity_that_carries_half_the_heat": 0.4}, "frequency_below_which_heat_is_carried_cm-1": {"50%": 73, "90%": 218}, "percent_of_heat_by_frequency_cm-1": {"0 to 50": 13, "50 to 100": 57, "100 to 150": 15, "150 to 200": 5, "200 to 250": 3, "250 to 300": 1, "300 to 350": 1, "350 to 400": 1, "over 400": 4}, "percent_of_heat_by_branch": {"1": 18, "2": 37, "3": 24, "4": 3, "5": 1, "6": 1, "7 to 72": 17}, "modes_that_carry_the_most_heat": [{"branch": 3, "at": "q = (0, 0, 1/9)", "equivalent_wavevectors": 2, "frequency_cm-1": 63, "speed_km_per_s": 8.0, "lifetime_ps": 56, "percent_of_heat": 11.3}, {"branch": 2, "at": "q = (1/5, 0, 1/9)", "equivalent_wavevectors": 8, "frequency_cm-1": 57, "speed_km_per_s": 4.5, "lifetime_ps": 42, "percent_of_heat": 11.1}, {"branch": 2, "at": "q = (1/5, 0, 0)", "equivalent_wavevectors": 4, "frequency_cm-1": 45, "speed_km_per_s": 4.8, "lifetime_ps": 43, "percent_of_heat": 8.0}, {"branch": 3, "at": "q = (1/5, 0, 0)", "equivalent_wavevectors": 4, "frequency_cm-1": 75, "speed_km_per_s": 7.4, "lifetime_ps": 15, "percent_of_heat": 6.5}, {"branch": 1, "at": "q = (1/5, 0, 1/9)", "equivalent_wavevectors": 8, "frequency_cm-1": 56, "speed_km_per_s": 4.5, "lifetime_ps": 20, "percent_of_heat": 5.2}, {"branch": 2, "at": "q = (1/5, 1/5, 1/9)", "equivalent_wavevectors": 8, "frequency_cm-1": 69, "speed_km_per_s": 4.3, "lifetime_ps": 17, "percent_of_heat": 3.6}, {"branch": 3, "at": "q = (1/5, 1/5, 0)", "equivalent_wavevectors": 4, "frequency_cm-1": 107, "speed_km_per_s": 7.1, "lifetime_ps": 8.7, "percent_of_heat": 2.9}, {"branch": 2, "at": "q = (1/5, 1/5, 2/9)", "equivalent_wavevectors": 8, "frequency_cm-1": 95, "speed_km_per_s": 4.0, "lifetime_ps": 15, "percent_of_heat": 2.3}], "heat_capacity_weighted_anharmonic_linewidth_percent_of_frequency": 1.6, "cubic_forces_at_classical_thermal_displacements_percent_of_harmonic": 14, "four_phonon_percent_of_heat_carrying_phonons_scattering": 5, "tunnelling_percent_of_conductivity": 8}, "ground_state": {"method": "r²SCAN", "program": "dft", "energy_above_hull_meV_per_atom": 0, "magnetic_order": "none"}, "notes_on_the_results": {"notes": ["The conductivity would be 5% higher without four-phonon scattering, and unchanged in the relaxation-time approximation.", "Our own correction for the longest sound waves, which phono3py's mesh samples poorly, gives 20% of the conductivity.", "The grains' walls are taken to scatter every phonon. The conductivity in grains includes 0.59 W/(m K) of tunnelling, which was calculated again with the walls' scattering added to the modes' widths. The values by axis within one grain include tunnelling.", "Tunnelling isn't calculated again for the mean values without four-phonon scattering and with one isotope of each element, but is held at 0.59 W/(m K).", "By the fitted force constants, the lowest optical mode at Γ is 115 cm⁻¹, with 70% of its kinetic energy on Y and 25% on O (17% on O3); and the lowest mode of the waves that double the cell, at X, is 86 cm⁻¹, moving the atoms mostly along c, with 61% of its kinetic energy on Y and 29% on O (18% on O3). A mode can be low because its atoms are heavy, so these shares needn't show which atom is held most loosely.", "A separate calculation of its harmonic spectrum, by frozen waves, found no imaginary mode at its own wavevectors."]}, "run_times": {"this_property": ["Drawing of randomly displaced supercells: 3 s on 4 vCPUs (AMD EPYC).", "r²SCAN single point, 58 runs: from 9 s (96 atoms, 4 k-points) to 30 s (120 atoms, 2×2×2 k-mesh) on 16 vCPUs (AMD EPYC), summing to 14 min.", "r²SCAN single point, 4 runs (72 atoms, 4 k-points): 16 to 23 s each on 4 vCPUs (AMD EPYC), summing to 79 s.", "r²SCAN DFPT permittivity and Born charges with their ground state (24 atoms, 48 k-points, further k-points of its own for the field's response): 13 s on 16 vCPUs (AMD EPYC).", "phono3py and FourPhonon, phonon Boltzmann transport with three-phonon scattering and randomly sampled four-phonon processes, after a fit of force constants to given forces (24 atoms, 225 three-phonon q-points): 2.8 min on 16 vCPUs (Intel Xeon).", "Together these used 4.6 vCPU-hours."]}}